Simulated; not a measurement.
{"formula": "WCo5Ga4", "space_group": "P4/mmm", "property": "orbital make-up of the electronic states", "method": {"name": "r²SCAN, with Löwdin's projections of the states", "program": "our DFT code", "known_error": "In our tests on 61 crystals, our DFT code and VASP agreed within 0.05 eV on a centre and 1 point on a share nine times in ten, but another choice of orbitals often changes a share by 10 to 60% of itself, and typically moves a centre by 0.1 eV, or by 0.3 for an early metal's d and 0.7 for a metal's p."}, "notes": ["Our DFT code projects the states on free atoms' orbitals, made orthogonal by Löwdin's method, and our own script averages over energy, so counts and shares are approximate.", "A shell's centre is the mean energy of the middle 80% of its filled states, over all its element's atoms, and its marks are the means around their 10% and 90% points. Its count includes its share of the bonds, so a formally empty shell has one too.", "Energies are from the Fermi level, and states are counted down to −12 eV, or −17 for W 5d, Ga 4s and Ga 4p. A shell may have gaps between its marks, so its centre is a mean and needn't be a level. Weight in a distant band can pull a mark far out, and the centre too.", "Densities of states are of both spins, and are converged to about 5%, except beside narrow peaks and in dips. Those at the Fermi level are averaged over about 0.1 eV, so beside a steep edge they take in its tail.", "The rest of the states lies in shells that aren't named, such as most elements' outer s, or in no orbital, as between the atoms. Most metals' empty p shells aren't projected on, so their neighbours' counts and shares take in part of that weight.", "These states are calculated without spin–orbit coupling, which would split W 5d.", "The remaining notes are on the crystal's structure and ground state.", "r²SCAN puts the magnetic metals Cr, Fe and Co too low in energy beside many of their compounds, so one that has been made can seem unstable, most of all where that element is among its competing phases.", "r²SCAN can give a metal moments that are too large, or that the real one lacks, and can choose the wrong order."], "structure": {"cell": {"a": 2.806, "c": 15.276}, "sites": [["W", "1a", 0, 0, 0], ["Co", "1d", 0.5, 0.5, 0.5], ["Co", "2h", 0.5, 0.5, 0.1116], ["Co", "2h", 0.5, 0.5, 0.3077], ["Ga", "2g", 0, 0, 0.2109], ["Ga", "2g", 0, 0, 0.4037]], "relaxed_in": "r²SCAN", "starting_structure": "a calculated one from the Alexandria database"}, "values": {"filled_shells": {"W 5d": {"electrons_per_atom": 5.0, "centre_eV": -3.22, "lower_mark_eV": -5.5, "upper_mark_eV": -0.8}, "Co 3d": {"electrons_per_atom": 7.9, "centre_eV": -2.29, "lower_mark_eV": -4.4, "upper_mark_eV": -1.0}, "Ga 4s": {"electrons_per_atom": 1.0, "centre_eV": -7.98, "lower_mark_eV": -11.1, "upper_mark_eV": -4.4}, "Ga 4p": {"electrons_per_atom": 2.4, "centre_eV": -4.79, "lower_mark_eV": -9.4, "upper_mark_eV": -1.7}}, "states_at_the_fermi_level_per_eV_per_atom": 0.27, "mean_states_per_eV_per_atom_in_ranges_from_the_fermi_level": {"−1.5 to 0 eV": 0.88, "−0.3 to 0 eV": 0.3, "0 to 0.3 eV": 0.33, "0 to 1.5 eV": 0.6}, "shares_at_the_fermi_level_percent": {"Co 3d": 60, "W 5d": 20, "Ga 4p": 12, "Ga 4s": 1, "the rest": 7}, "states_at_the_fermi_level_per_eV_per_atom_of_its_element": {"W 5d": 0.53, "Co 3d": 0.32, "Ga 4s": 0.009, "Ga 4p": 0.084}}, "ground_state": {"method": "r²SCAN", "program": "our DFT code", "energy_above_hull_meV_per_atom": 24, "magnetic_order": "ferrimagnetic"}, "notes_on_the_results": {"notes": ["Within 1.5 eV of the Fermi level the density of states, per eV and atom and averaged over about 0.1 eV, is highest (1.76) at the lower end of that range. Within 1.5 eV of the Fermi level it is lowest (0.27) at the Fermi level."]}, "run_times": {"this_property": ["Our DFT code, r²SCAN single point with density of states (20 atoms, 9×9×9 k-mesh, 17×17×17 k-mesh for the density of states, spin-polarised): 7.6 min on 16 vCPUs (AMD EPYC)."]}}